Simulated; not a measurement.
{"formula": "C4H5N3", "space_group": "Cmc2_1", "property": "electric field gradients and quadrupole couplings", "method": {"name": "r²SCAN+rVV10", "program": "dft", "known_error": "In our tests on 74 crystals, 83 quadrupole couplings of various elements lay typically 10% from the measured ones, and within 25% four times in five, though small ones can be far off."}, "notes": ["The gradients are for atoms at rest. Vzz is the tensor's principal value of largest size. A coupling is the size of eQVzz/h, for the isotope's tabulated quadrupole moment Q (Stone, IAEA, INDC(NDS)-0833, 2021). A site's number counts its element's sites in the structure's order.", "Our tests had no ²H, and no ¹⁴N in a molecule. Where water or a CH₃, NH₃ or NH₄ group turns, a measured coupling is an average, and can be far smaller.", "The remaining notes are on the crystal's structure and ground state.", "In a crystal of molecules, the gap in r²SCAN+rVV10 was typically 35 to 45% narrower than by G₀W₀ in our tests."], "caution": "Some of these results are doubtful; see the notes after them.", "values": {"sites": {"C1": {"Vzz_1e21_V_per_m2": 2.64, "asymmetry": 0.97}, "C2": {"Vzz_1e21_V_per_m2": -4.21, "asymmetry": 0.03}, "H1": {"Vzz_1e21_V_per_m2": 3.41, "asymmetry": 0.15, "isotope": "2H", "quadrupole_coupling_size_MHz": 0.236, "highest_NQR_line_MHz": 0.186}, "H2": {"Vzz_1e21_V_per_m2": 2.63, "asymmetry": 0.07, "isotope": "2H", "quadrupole_coupling_size_MHz": 0.182, "highest_NQR_line_MHz": 0.139}, "H3": {"Vzz_1e21_V_per_m2": 2.59, "asymmetry": 0.07, "isotope": "2H", "quadrupole_coupling_size_MHz": 0.179, "highest_NQR_line_MHz": 0.137}, "N1": {"Vzz_1e21_V_per_m2": -11.2, "asymmetry": 0.32, "Vzz_axis": "at 66° to the line to its nearest atom, an H", "isotope": "14N", "quadrupole_coupling_size_MHz": 5.56, "highest_NQR_line_MHz": 4.62}, "N2": {"Vzz_1e21_V_per_m2": -7.67, "asymmetry": 0.1, "Vzz_axis": "towards a neighbouring C", "isotope": "14N", "quadrupole_coupling_size_MHz": 3.79, "highest_NQR_line_MHz": 2.94}}}, "structure": {"cell": {"a": 11.496, "b": 5.137, "c": 7.532}, "sites": [["C", "8b", 0.1073, 0.0787, 0], ["C", "8b", 0.1313, 0.2865, 0.1289], ["H", "4a", 0, 0.2875, 0.8375], ["H", "8b", 0.1064, 0.1077, 0.57], ["H", "8b", 0.1805, 0.075, 0.9073], ["N", "4a", 0, 0.1132, 0.9013], ["N", "8b", 0.1471, 0.4588, 0.2245]], "relaxed_in": "r²SCAN+rVV10", "starting_structure": "a measured one from the Crystallography Open Database"}, "ground_state": {"method": "r²SCAN+rVV10", "program": "dft", "energy_above_hull_meV_per_atom": 293, "magnetic_order": "none"}, "notes_on_the_results": {"notes": ["By Löwdin's projections, N1's p orbital along the axis of Vzz holds 1.73 electrons, and the two across it 1.17 each on average; N2's p orbital along the axis of Vzz holds 1.49 electrons, and the two across it 1.13 each on average. These counts move charge from anions to cations, so they compare only between sites with like neighbours, and to about 0.03 electron. In our tests such counts followed large changes of a gradient, but not always those of about 10%.", "Where the asymmetry is near 1, Vzz's sign and axis say little.", "The remaining notes are on the crystal's structure and ground state.", "Its volume ends 10% smaller than in the measured structure from which it began. The calculation leaves out thermal and zero-point expansion.", "The crystal's relaxation began in space group P2_1 with 24 atoms in the primitive cell, and ended within 0.03 Å of the higher symmetry of space group Cmc2_1.", "Another structure of this formula, a measured one (COD 2207775) in space group C2/c, made of separate C₄H₅N₃ molecules whose atoms are bonded differently, lies 114 meV per atom below the crystal."]}, "run_times": {"this_property": ["r²SCAN+rVV10 single point with electric field gradients (24 atoms, 180 k-points): 6 s on 16 vCPUs (AMD EPYC).", "r²SCAN+rVV10 single point (24 atoms, 180 k-points): 14 s on 16 vCPUs (Intel Xeon).", "Together these used 5.3 vCPU-minutes."]}}